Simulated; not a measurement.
{"formula": "Y6SbP2Se3", "space_group": "C2/m", "property": "plasma frequency and Fermi velocity", "method": {"name": "r²SCAN", "program": "The DFT code and BoltzTraP2 26.3.1", "known_error": "In our tests on 28 metals, its plasma frequencies missed the measured ones by 13% in the median and were mostly too high, most of all in the magnets Fe and FeSn, at 1.7 and 2.6 times the measured."}, "notes": ["BoltzTraP2 interpolated the bands from 3979 irreducible k-points. The sums over the Fermi surface are at 300 K, without spin–orbit coupling. The plasma frequency is Drude's, unscreened. All electrons are taken to have one mean free path λ, which isn't calculated. Correlations that make electrons heavier are left out."], "structure": {"cell": {"a": 17.971, "b": 4.092, "c": 8.28, "beta": 103.37}, "sites": [["Y", "4i", 0.1719, 0, 0.1085], ["Y", "4i", 0.1734, 0, 0.5728], ["Y", "4i", 0.4912, 0, 0.7366], ["Sb", "2a", 0, 0, 0], ["P", "4i", 0.3321, 0, 0.663], ["Se", "2c", 0, 0, 0.5], ["Se", "4i", 0.3363, 0, 0.1659]], "relaxed_in": "r²SCAN", "starting_structure": "a calculated one from the Alexandria database"}, "values": {"plasma_frequency_eV": 3.22, "rms_fermi_velocity_1e5_m_per_s": 5.61, "resistivity_times_mean_free_path_1e-16_ohm_m2": 28.5, "lowest_plasma_frequency_eV": 2.61, "highest_plasma_frequency_eV": 3.69, "resistivity_times_mean_free_path_along_best_axis_1e-16_ohm_m2": 22.6, "resistivity_times_mean_free_path_along_worst_axis_1e-16_ohm_m2": 42.4}, "ground_state": {"method": "r²SCAN", "program": "dft", "energy_above_hull_meV_per_atom": 25, "magnetic_order": "none"}, "notes_on_the_results": {"notes": ["The plasma frequency is 3.69 eV along b, 3.29 at 5° from the normal to the bc plane and 2.61 at 5° from c, with a root mean square of 3.22. On their own k-mesh, these sums have 0.31 states per eV and atom at the Fermi level.", "The resistivity times λ is 22.6 × 10⁻¹⁶ Ω m² along b, 26.7 at 5° from the normal to the bc plane and 42.4 at 5° from c, with a harmonic mean of 28.5."]}, "run_times": {"this_property": ["r²SCAN single point with band energies, 11 runs (12 atoms, 160 k-points): from 13 s (bands at 85 k-points) to 61 s (bands at 1,326 k-points) on 16 vCPUs, summing to 6.5 min.", "BoltzTraP2, band interpolation and Boltzmann transport, 4 runs (12 atoms, 5 bands): from 3 s (85 irreducible k-points) to 9 s (1,453 irreducible k-points) on 4 vCPUs (Intel Xeon), summing to 20 s.", "BoltzTraP2, band interpolation and Boltzmann transport (12 atoms, 5 bands, 3,979 irreducible k-points): 38 s on 32 vCPUs (AMD EPYC).", "Together these used 2.1 vCPU-hours."]}}